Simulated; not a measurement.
{"formula": "CaPtTeO6", "space_group": "P312", "property": "refractive index and optical absorption", "method": {"name": "r²SCAN by independent particles, moved to HSE06's gap, without excitons, local fields, phonons or spin–orbit coupling", "program": "dft", "known_error": "In our tests on 54 crystals with direct gaps over 1.2 eV, it missed the refractive index measured below the gap by 3% on average, while Abbe numbers were about a quarter too high, and absorption near the edge was often only half the measured."}, "notes": ["If p, d or f levels of Pt and Te form a band edge, spin–orbit coupling mixes them, which can brighten a weak or forbidden transition, though not one that parity forbids.", "If this gap lies between the filled and the empty d levels of Pt, excitations within that shell can absorb light far below it.", "The onsets share the error of HSE06's gap. We have no test on such crystals, and in our tests on nine compounds of Pd, Pt or Ir without moments, none an oxide, fluoride or chloride, HSE06 missed the measured gap by 0.3 eV on average, either way.", "Coordinates of k are in the reciprocal axes of the conventional cell.", "The remaining notes are on the crystal's structure and ground state.", "In our tests on compounds of Rh, Ir, Pd, Pt or Au with oxygen or a halogen, the gap in r²SCAN was typically 30 to 50% narrower than HSE06's, which may itself be too wide."], "caution": "Some of these results are doubtful; see the notes after them.", "values": {"refractive_index_at_long_wavelengths": 2.04, "electronic_permittivity": 4.16, "refractive_index_at_589_nm": 2.09, "refractive_index_at_589_nm_by_polarisation": {"across c": 2.16, "along c": 1.95}, "birefringence_at_long_wavelengths": 0.184, "birefringence_at_589_nm": 0.207, "abbe_number": 28, "onset_of_direct_absorption_at_1_per_μm_eV": 4.32, "onset_above_band_gap_eV": 0.23, "onset_of_direct_absorption_at_10_per_μm_eV": 4.54, "direct_absorption_at_589_nm_per_μm": 0, "efficiency_of_an_ideal_solar_cell_0.5_μm_thick_by_direct_absorption_percent": 0.0}, "structure": {"cell": {"a": 5.204, "c": 5.017}, "sites": [["Ca", "1a", 0, 0, 0], ["Pt", "1d", "1/3", "2/3", 0.5], ["Te", "1f", "2/3", "1/3", 0.5], ["O", "6l", 0.3677, 0.0099, 0.7133]], "relaxed_in": "r²SCAN", "starting_structure": "a calculated one, made by putting other elements into a structure from the Materials Project or the Crystallography Open Database and relaxing it with the learned potential PET-OMat"}, "ground_state": {"method": "r²SCAN", "program": "dft", "energy_above_hull_meV_per_atom": 0, "magnetic_order": "none"}, "notes_on_the_results": {"notes": ["Every transition is moved up by 1.37 eV, which makes the least direct gap 4.27 eV, as in HSE06. The band gap in HSE06 is 4.09 eV, and without phonons nothing is absorbed between the two.", "The transition across r²SCAN's least direct gap, at a point near k = (0.38, 0.25, 0.46), is forbidden or nearly so: its Kane energy 2|p|²/m is under 0.01 eV. The first transition at that point whose mean Kane energy is 1 eV or more lies 2.78 eV higher.", "The polarisations' onsets lie close together: their spread, from where one reaches 1 per μm to where all do, is 0.03 eV.", "Up to 11 eV, the mean ε₂, smoothed, has peaks of 1.7 at 4.9 eV, 6.1 at 7.0 eV and 6.3 at 7.7 eV.", "Spin–orbit coupling, which is left out, narrows the least direct gap by 0.15 eV, and may move the onsets by as much."]}, "run_times": {"this_property": ["HSE06 single point with band energies (9 atoms, 96 k-points, bands at 4 k-points): 21 s on 16 vCPUs (AMD EPYC).", "r²SCAN single point with independent-particle optics, 2 runs (9 atoms, 150 k-points): 14 s (1 k-point for the optics, 25 empty bands) and 2.5 min (37 empty bands) on 4 vCPUs (AMD EPYC).", "Together these used 17 vCPU-minutes."]}}